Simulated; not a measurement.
{"formula": "Bi2MgMnO6", "space_group": "R3", "property": "piezoelectric response", "method": {"name": "r²SCAN+U (U = 1.7 eV on Mn), from the Berry phases and stresses of strained cells, the Born charges and the vibrations at Γ, at 0 K, with those charges from Berry phases, and with the electronic permittivity in HSE06, in its magnetic order and averaged over that order's domains", "program": "dft", "known_error": "In our tests of r²SCAN on three crystals like wurtzite, d₃₃ was 2 to 20% from the measured one, and a soft crystal's coefficients, or those whose electrons' and atoms' parts largely cancel, can be much further off; none of those tests was on a magnet."}, "notes": ["Perturbation theory here doesn't take r²SCAN with spin, so the electronic permittivity, on which k² and g rest in part, is HSE06's. In our tests HSE06's electronic permittivity was 5% below the measured one in MnO, and 7 to 25% below PBEsol+U's in four oxides.", "The coefficients are the independent ones of one structural domain, in Voigt's notation, with x along a and y in the plane of a and b. e is for a held strain, and d for a free crystal. Both change sign in the inverted crystal.", "The values leave out spin–orbit coupling.", "The remaining notes are on the crystal's structure and ground state.", "In our tests on oxides, the gap in r²SCAN with a U missed measured ones by 0.5 eV on average, and was about as often too wide as too narrow.", "r²SCAN+U can choose the wrong magnetic order, or give one to a crystal that really has none."], "values": {"largest_longitudinal_e_C_per_m2": 4.39, "largest_longitudinal_d_pC_per_N": 39.2, "largest_shear_d_pC_per_N": 73.1, "size_of_hydrostatic_d_pC_per_N": 22.8, "largest_longitudinal_g_mV_m_per_N": 74.3, "largest_thickness_coupling_k2_percent": 26.0, "largest_shear_thickness_coupling_k2_percent": 28.8, "largest_clamped_film_e31f_C_per_m2": 3.65, "largest_harvesting_figure_GPa": 23.2, "e_C_per_m2": {"e11": 0.71, "e14": 0.75, "e15": 2.85, "e22": 1.34, "e31": 1.94, "e33": 3.11}, "d_pC_per_N": {"d11": 9.1, "d14": 15.5, "d15": 60.6, "d22": 18.1, "d31": 3.2, "d33": 16.4}, "elastic_constants_GPa": {"C11": 234, "C12": 111, "C13": 51.2, "C33": 169, "C44": 57.1, "C14": 12.2, "C15": -9.8}}, "structure": {"cell": {"a": 5.511, "c": 13.634}, "sites": [["Bi", "3a", 0, 0, 0], ["Bi", "3a", 0, 0, 0.4987], ["Mg", "3a", 0, 0, 0.225], ["Mn", "3a", 0, 0, 0.7172], ["O", "9b", 0.1075, 0.773, 0.789], ["O", "9b", 0.1162, 0.3635, 0.2947]], "relaxed_in": "r²SCAN+U (U = 1.7 eV on Mn)", "starting_structure": "a calculated one, made by putting other elements into a structure from the Materials Project or the Crystallography Open Database and relaxing it with the learned potential PET-OMat"}, "ground_state": {"method": "r²SCAN+U", "program": "dft", "energy_above_hull_meV_per_atom": 11, "magnetic_order": "antiferromagnetic"}, "notes_on_the_results": {"notes": ["The longitudinal e is largest in size along (x, y, z) = (−0.13, 0.77, 0.63), at +4.39 C/m². Of that, −0.07 comes from the electrons with the atoms held, and +4.46 from the atoms' shifts.", "A plate's most nearly longitudinal thickness vibration has a coupling k² of up to 26.0%, with the plate's normal along (x, y, z) = (−0.11, 0.63, 0.76). Along it, the static permittivity with the cell held is 34.8, and the stiffness against stretching is 166 GPa. A shear thickness vibration's k² is up to 28.8%, with the normal along (x, y, z) = (0.67, 0.73, 0.14). Its motion is along (x, y, z) = (−0.18, −0.04, 0.98), with an e of 2.98 C/m² in size and a stiffness at zero field of 53.8 GPa. The static permittivity along that normal is 46.3.", "In a film that its substrate holds in the plane, the transverse coefficient e₃₁,f, which is the charge on its faces for a stretch in the plane, is up to 3.65 C/m² in size, with the film's normal along (x, y, z) = (−0.21, 0.97, 0.07). With that normal, e₃₁,f is −3.65 C/m² for a stretch along (x, y, z) = (0.94, 0.19, 0.28), against −0.63 for one across that. Of the −3.65, −0.21 comes from the electrons with the atoms held, and −3.44 from the atoms' shifts. The harvesting figure e₃₁,f²/ε is up to 23.2 GPa, with the normal along (x, y, z) = (−0.22, 0.97, 0.13), where e₃₁,f is 3.63 C/m² in size and the film's relative permittivity is 64.2.", "In size, the largest longitudinal d is 39.2 pC/N, along (x, y, z) = (−0.13, 0.85, 0.51). The largest voltage coefficient g of a plate with electrodes on its faces, which is d over the free crystal's permittivity, both along its normal, is 74.3 mV m/N, along (x, y, z) = (−0.11, 0.70, 0.71). The largest shear coefficient of any cut is 73.1 pC/N in size, with the field along (x, y, z) = (0.38, 0.92, 0.04), and the shear in a plane that contains the field. The hydrostatic coefficient, which is the polarisation that an equal pressure on all sides gives, is 22.8 pC/N in size. For a field along the polar axis, in whichever sense gives the larger result, the least of the three principal strain coefficients is 3.2 pC/N, so the crystal swells in every direction.", "For comparison, the crystal was relaxed again and calculated wholly in PBEsol, with a U of 3.9 eV on Mn. Its volume there is 0.9% smaller. Its gap on the k-mesh is then 1.54 eV. That gives a largest longitudinal e of 3.56 C/m² and d of 25.4 pC/N. That relaxation, and any run in PBEsol with phonons or Berry phases, count in this record's times, but not in its values."]}, "run_times": {"this_property": ["r²SCAN+U finite-difference Γ-point phonons with their ground state (20 atoms, 64 k-points, spin-polarised): 11 min on 16 vCPUs (AMD EPYC).", "r²SCAN+U single point with Berry-phase polarisation, 74 runs (20 atoms, spin-polarised): from 15 s (100 k-points) to 84 s (144 k-points) on 16 vCPUs, summing to 44 min.", "HSE06 single point (20 atoms, 24 k-points, spin-polarised): 35 s on 16 vCPUs (AMD EPYC).", "HSE06 DFPT permittivity and Born charges with their ground state (20 atoms, 24 k-points, further k-points of its own for the field's response, spin-polarised): 13 min on 32 vCPUs (Intel Xeon).", "PBEsol+U single point (20 atoms, 36 k-points, spin-polarised): 27 s on 4 vCPUs (AMD EPYC).", "PBEsol+U single point (20 atoms, 150 k-points, spin-polarised): 37 s on 16 vCPUs (AMD EPYC).", "PBEsol+U relaxation (20 atoms, 36 k-points, spin-polarised, 6 steps): 16 s on 16 vCPUs (AMD EPYC).", "PBEsol+U single point with band energies, 2 runs (20 atoms, 150 k-points, spin-polarised): 27 s (bands at 28 k-points) and 55 s (bands at 152 k-points) on 16 vCPUs (AMD EPYC).", "PBEsol+U DFPT Γ-point phonons, permittivity and Born charges with their ground state (20 atoms, 64 k-points, further k-points of its own for the field's response, spin-polarised): 2.4 min on 16 vCPUs (AMD EPYC).", "PBEsol+U single point with Berry-phase polarisation, 13 runs (20 atoms, 180 k-points, spin-polarised): 17 to 33 s each on 16 vCPUs, summing to 5.2 min.", "Together these used 24 vCPU-hours."]}}